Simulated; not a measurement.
{"material": "amorphous Ta₆₄Si₁₉Te₁₇ oxide", "family": "optical oxide films and glasses", "design": {"base": "Ta", "second": "Si", "second_percent": 19, "third": "Te", "third_percent": 17, "fourth": null, "fourth_percent": 0}, "nominal_atomic_percent": {"O": 69.88, "Si": 5.72, "Ta": 19.28, "Te": 5.12}, "method": "One cell of this glass, which learned potentials quenched from the melt and DFT then relaxed. One cell's values scatter about the glass's. Springs kept the hot anions from pairing. So fast a quench leaves more disorder than a real glass has, and the composition may really crystallise or unmix. VASP then calculated the cells in r²SCAN+rVV10 at one k-point, without spin. A cell counts as relaxed if no force is over 0.15 eV/Å. A learned potential proposes how the ions follow a strain or a field, and directions in which it slides are pinned. That can leave one cell's modulus a fifth too high. The moduli are Voigt's averages, an upper bound. Neighbours are counted within 1.32 times the cation's usual distance to its three nearest anions, and their means are over the cations. The mean bond length averages each kind of bond's median. The formation energy is from the elements' crystals and molecules, whose runs had their own cutoff and k-meshes, with no correction. The electrons' responses are plain r²SCAN's. The spectrum is of independent electrons on a finer mesh, with the empty bands raised by HSE06's shift. Tauc's line is fitted where α is 30,000 to 200,000 per cm, and no gap is given where it ends well below the cells' lowest transitions. The index is at 633 nm, from ε∞ in a finite field, with that spectrum's dispersion.", "check_against_measurements": {"summary": "Against measurements on dense films and bulk glasses of oxides and oxynitrides, this method's mean error, and its root-mean-square error in a change, were: density 1% low and 5% (45 cases); Young's modulus 18% low and 21% (29 cases); index 1% high and 3% (34 cases); dielectric constant κ 3% low and 37% (76 cases); Tauc gap 13% low and 23% (31 cases, and 1 with no value). Over amorphous materials of all sorts, they were 1% high and 2% for 50 bond lengths, and 1% high and 13% for 53 coordination numbers. No formation energy or thermal conductivity was compared.", "properties": {"density": {"bar": "met", "least_change_taken_as_resolved": "12%"}, "Young's modulus": {"bar": "missed, with an error in a change of 21% (23% among films), against a bar of 11% and 64% for predicting no change", "least_change_taken_as_resolved": "26%"}, "refractive index": {"bar": "missed, with an error in a change of 4.1% among films, against a bar of 3.5% and 19% for predicting no change", "least_change_taken_as_resolved": "7%"}, "dielectric constant κ": {"bar": "missed, with an error in a change of 37% (45% among films), against a bar of 15% and 90% for predicting no change", "least_change_taken_as_resolved": "57%"}, "Tauc gap": {"bar": "missed, with an error in a change of 23%, against a bar of 9% and 39% for predicting no change", "least_change_taken_as_resolved": "26%"}, "mean bond length": {"bar": "missed, with an error in a change of 2.7% among films, against a bar of 2% and 22% for predicting no change", "least_change_taken_as_resolved": "4%"}, "mean coordination number": {"bar": "missed, with an error in a change of 13% (15% among films), against a bar of 10% and 69% for predicting no change", "least_change_taken_as_resolved": "17%"}}}, "atoms_in_the_cell": {"O": 72, "Si": 6, "Ta": 20, "Te": 5}, "density_g_per_cm3": 6.216, "youngs_modulus_gpa": 62.787, "mean_coordination": 4.935, "mean_bond_length_angstrom": 1.893, "formation_energy_ev_per_atom": -2.715, "static_dielectric_constant": 13.935, "refractive_index": 1.981, "tauc_gap_ev": 4.481, "bulk_modulus_gpa": 39.72, "shear_modulus_gpa": 25.388, "electronic_dielectric_constant": 3.772, "hse06_gap_between_levels_at_gamma_ev": 4.721, "failures": [], "structure_from_the_learned_potential": {"cubic_cell_side_angstrom": 11.46, "positions_angstrom": {"O": [[7.231, 5.833, 1.686], [4.456, 6.494, 10.086], [0.326, 6.856, 1.532], [4.364, 1.667, 3.773], [5.377, 2.686, 9.686], [7.644, 1.689, 8.675], [8.693, 6.478, 9.281], [6.589, 0.142, 4.843], [8.975, 7.975, 1.74], [2.463, 3.669, 6.3], [8.906, 1.468, 3.379], [2.208, 11.073, 2.822], [9.048, 4.608, 5.384], [7.597, 9.165, 3.983], [8.45, 6.644, 4.249], [0.206, 6.167, 10.573], [10.91, 10.74, 7.783], [4.135, 8.133, 4.807], [5.214, 1.405, 6.909], [3.019, 2.771, 1.824], [4.219, 4.538, 8.186], [11.244, 3.218, 6.633], [2.842, 5.498, 1.939], [6.527, 7.741, 9.298], [5.428, 4.418, 5.64], [6.316, 8.302, 6.761], [0.915, 1.21, 1.57], [3.558, 4.188, 11.188], [4.192, 10.374, 6.371], [7.142, 4.004, 3.601], [0.091, 9.348, 2.16], [7.504, 3.108, 1.264], [9.458, 10.396, 5.517], [9.288, 5.261, 0.054], [0.437, 3.684, 0.513], [2.619, 0.926, 5.232], [6.692, 4.966, 10.443], [11.143, 10.664, 0.112], [2.015, 7.903, 3.302], [5.171, 4.259, 1.778], [8.774, 1.802, 6.428], [1.497, 1.359, 7.627], [11.319, 8.251, 8.64], [6.628, 10.854, 9.168], [4.621, 10.521, 3.751], [6.656, 0.459, 2.052], [2.957, 0.07, 0.229], [4.033, 8.743, 8.592], [4.236, 0.178, 9.337], [10.916, 7.514, 3.898], [0.02, 5.408, 5.404], [9.139, 3.889, 8.067], [3.252, 5.646, 4.539], [1.699, 10.581, 9.306], [8.781, 9.073, 7.747], [7.904, 0.647, 11.212], [11.199, 1.025, 5.187], [6.127, 8.813, 2.024], [10.009, 1.913, 0.761], [6.106, 6.546, 3.998], [9.55, 6.729, 6.922], [2.078, 9.226, 0.134], [0.671, 1.557, 10.474], [0.418, 5.507, 8.073], [8.985, 10.861, 1.962], [1.339, 2.708, 3.972], [4.727, 9.074, 10.901], [10.226, 1.553, 8.71], [10.411, 4.868, 2.556], [3.612, 6.769, 6.962], [7.11, 5.836, 6.896], [8.678, 9.496, 10.894]], "Si": [[4.963, 7.986, 9.722], [0.518, 7.885, 2.751], [3.596, 4.198, 1.378], [6.744, 4.302, 2.06], [0.125, 2.074, 0.451], [8.992, 2.279, 7.986]], "Ta": [[0.481, 0.532, 8.869], [9.416, 0.743, 5.044], [1.414, 10.692, 1.137], [8.293, 1.41, 1.5], [4.856, 4.576, 9.909], [4.497, 8.511, 6.578], [7.812, 7.341, 7.777], [3.777, 4.998, 6.297], [11.026, 5.321, 0.72], [7.363, 7.671, 2.849], [5.701, 1.151, 8.687], [10.172, 5.761, 4.159], [6.362, 10.482, 3.206], [9.786, 9.605, 1.009], [7.078, 5.256, 5.038], [10.39, 4.91, 7.006], [2.549, 1.508, 3.164], [3.301, 10.283, 10.34], [1.243, 2.259, 5.856], [4.682, 0.419, 5.249]], "Te": [[1.081, 6.948, 9.108], [7.811, 6.42, 10.971], [10.439, 9.182, 6.838], [8.409, 11.067, 9.722], [3.68, 6.939, 3.234]]}}, "structure_relaxed_by_dft": {"cubic_cell_side_angstrom": 11.422, "positions_angstrom": {"O": [[7.226, 5.802, 1.687], [4.507, 6.513, 10.135], [0.255, 6.922, 1.525], [4.376, 1.694, 3.768], [5.361, 2.705, 9.631], [7.645, 1.649, 8.687], [8.697, 6.458, 9.216], [6.642, 0.159, 4.8], [8.964, 7.927, 1.773], [2.432, 3.654, 6.306], [8.857, 1.503, 3.338], [2.225, 11.034, 2.851], [9.008, 4.54, 5.37], [7.554, 9.097, 3.992], [8.396, 6.57, 4.24], [0.254, 6.214, 10.549], [10.896, 10.693, 7.713], [4.122, 8.11, 4.755], [5.248, 1.405, 6.878], [3.003, 2.777, 1.815], [4.213, 4.638, 8.158], [11.187, 3.183, 6.659], [2.741, 5.498, 1.899], [6.554, 7.758, 9.251], [5.363, 4.435, 5.656], [6.255, 8.213, 6.716], [0.894, 1.214, 1.623], [3.482, 4.193, 11.107], [4.176, 10.359, 6.347], [7.033, 3.944, 3.584], [0.064, 9.373, 2.242], [7.438, 3.104, 1.217], [9.451, 10.337, 5.442], [9.298, 5.248, 0.038], [0.477, 3.674, 0.502], [2.63, 0.926, 5.208], [6.707, 4.941, 10.382], [11.108, 10.603, 0.137], [1.993, 7.883, 3.311], [5.112, 4.327, 1.709], [8.753, 1.772, 6.43], [1.522, 1.336, 7.611], [11.326, 8.198, 8.539], [6.609, 10.785, 9.113], [4.647, 10.493, 3.746], [6.592, 0.493, 2.012], [2.91, 0.109, 0.237], [4.038, 8.707, 8.576], [4.224, 0.193, 9.331], [10.873, 7.486, 3.957], [0.032, 5.332, 5.41], [9.11, 3.864, 8.088], [3.227, 5.613, 4.472], [1.714, 10.485, 9.274], [8.783, 9.035, 7.652], [7.876, 0.598, 11.156], [11.127, 1.037, 5.155], [6.125, 8.795, 1.995], [9.974, 1.906, 0.739], [6.057, 6.496, 3.974], [9.547, 6.713, 6.824], [2.12, 9.187, 0.202], [0.697, 1.502, 10.467], [0.432, 5.459, 8.083], [8.89, 10.801, 1.981], [1.326, 2.727, 3.98], [4.779, 9.101, 10.877], [10.216, 1.519, 8.715], [10.417, 4.859, 2.546], [3.424, 6.806, 6.9], [7.129, 5.772, 6.891], [8.648, 9.427, 10.869]], "Si": [[5.001, 7.994, 9.71], [0.481, 7.889, 2.788], [3.528, 4.213, 1.335], [6.682, 4.287, 2.037], [0.138, 2.069, 0.46], [8.983, 2.252, 7.989]], "Ta": [[0.498, 0.495, 8.845], [9.334, 0.73, 5.006], [1.41, 10.66, 1.173], [8.249, 1.415, 1.476], [4.842, 4.584, 9.881], [4.437, 8.495, 6.544], [7.79, 7.321, 7.718], [3.695, 5.018, 6.27], [11.033, 5.324, 0.722], [7.322, 7.608, 2.842], [5.7, 1.144, 8.669], [10.144, 5.714, 4.171], [6.382, 10.448, 3.163], [9.742, 9.549, 1.033], [7.041, 5.199, 5.023], [10.342, 4.896, 7.02], [2.534, 1.52, 3.166], [3.301, 10.252, 10.335], [1.202, 2.232, 5.853], [4.706, 0.444, 5.218]], "Te": [[1.125, 6.919, 9.057], [7.821, 6.379, 10.904], [10.444, 9.149, 6.753], [8.387, 10.984, 9.684], [3.639, 6.92, 3.192]]}}, "run_times": ["melt and quench on the learned potential PET-MAD-S 1.6 (with VASP's single points, to correct its pressure), 6 runs (96 to 103 atoms): 4,398 to 14,898 s each on 4 vCPUs (AMD EPYC, Intel Xeon).", "r²SCAN+rVV10 relaxation in VASP, 6 runs (96 to 103 atoms): 703 to 2,202 s each on 16 vCPUs (AMD EPYC, Intel Xeon).", "r²SCAN response to a field in VASP, 4 runs (96 to 103 atoms): 2,339 to 4,453 s each on 16 vCPUs (AMD EPYC, Intel Xeon).", "r²SCAN+rVV10 force constants in VASP, 4 runs (96 to 103 atoms): 499 to 1,254 s each on 16 vCPUs (AMD EPYC, Intel Xeon).", "r²SCAN+rVV10 elastic constants in VASP, 6 runs (96 to 103 atoms): 797 to 2,314 s each on 16 vCPUs (AMD EPYC, Intel Xeon).", "HSE06 levels in VASP, 4 runs (96 to 103 atoms): 250 to 337 s each on 16 vCPUs (AMD EPYC, Intel Xeon).", "r²SCAN optical spectrum in VASP, 4 runs (96 to 103 atoms): 526 to 862 s each on 16 vCPUs (AMD EPYC, Intel Xeon)."]}